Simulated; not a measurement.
{"formula": "C13H11Br2NO3S2", "space_group": "P-1", "property": "band gap", "method": {"name": "HSE06, without phonons or spin–orbit coupling, but for the values that name the coupling", "program": "dft", "known_error": ""}, "notes": ["HSE06's band edges were sought on its k-mesh, at points where the ground state's bands lie at or near their edges, and where its own levels pointed to a narrower gap. So a place that symmetry doesn't fix is usually taken from those bands, and is only rough.", "Coordinates of k are in the reciprocal axes of the conventional cell."], "structure": {"cell": {"a": 8.968, "b": 9.378, "c": 9.566, "alpha": 71.64, "beta": 81.48, "gamma": 86.62}, "sites": [["C", "2i", 0.0447, 0.2038, 0.4045], ["C", "2i", 0.0853, 0.7338, 0.0808], ["C", "2i", 0.1344, 0.867, 0.0953], ["C", "2i", 0.1427, 0.6839, 0.9615], ["C", "2i", 0.1737, 0.1359, 0.4864], ["C", "2i", 0.253, 0.7677, 0.8541], ["C", "2i", 0.2477, 0.951, 0.984], ["C", "2i", 0.2967, 0.0869, 1.0007], ["C", "2i", 0.3062, 0.8981, 0.8648], ["C", "2i", 0.3076, 0.0867, 0.4001], ["C", "2i", 0.3947, 0.1925, 0.9106], ["C", "2i", 0.4148, 0.6267, 0.2706], ["C", "2i", 0.4293, 0.3202, 0.9581], ["H", "2i", -0.0518, 0.2266, 0.4784], ["H", "2i", -0.0129, 0.8682, 0.6564], ["H", "2i", -0.0122, 0.8747, 0.2701], ["H", "2i", 0.0823, 0.3097, 0.3208], ["H", "2i", 0.1036, 0.5806, 0.9526], ["H", "2i", 0.2475, 0.1114, 0.1013], ["H", "2i", 0.2738, -0.0062, 0.3658], ["H", "2i", 0.3445, 0.1775, 0.2987], ["H", "2i", 0.3919, 0.9603, 0.7793], ["H", "2i", 0.3983, 0.0497, 0.4675], ["H", "2i", 0.4236, 0.4977, 0.126], ["O", "2i", 0.0833, 0.9196, 0.2076], ["O", "2i", 0.1706, 0.1194, 0.6192], ["O", "2i", 0.3704, 0.3482, 0.0713], ["N", "2i", 0.4614, 0.5924, 0.143], ["S", "2i", 0.2966, 0.5294, 0.4111], ["S", "2i", 0.4946, 0.2108, 0.7347], ["Br", "2i", 0.0612, 0.3842, 0.7718], ["Br", "2i", 0.3262, 0.7013, 0.6881]], "relaxed_in": "r²SCAN+rVV10", "starting_structure": "a measured one from the Crystallography Open Database"}, "values": {"band_gap_eV": 2.5, "gap_type": "indirect, but nearly direct", "valence_top_at": "zone-boundary point k = (0, 0.5, 0)", "conduction_bottom_at": "near k = (0.35, 0.48, 0.51)", "least_direct_gap_eV": 2.52, "least_direct_gap_at": "near k = (0.13, 0.47, 0.22)", "band_gap_with_spin_orbit_eV": 2.49}, "ground_state": {"method": "r²SCAN+rVV10", "program": "dft", "energy_above_hull_meV_per_atom": 264, "band_gap_eV": 1.86, "magnetic_order": "none"}, "notes_on_the_results": {"notes": ["The gap with spin–orbit coupling is HSE06's, less the 0.01 eV that the coupling takes from the gap in r²SCAN on this structure."]}, "run_times": {"this_property": ["HSE06 single point with band energies (64 atoms, 12 k-points, bands at 8 k-points): 88 s on 32 vCPUs (Intel Xeon).", "r²SCAN single point, 2 runs (64 atoms): 20 s (18 k-points) and 35 s (60 k-points) on 16 vCPUs (Intel Xeon).", "r²SCAN single point with band energies, 3 runs (64 atoms, 18 k-points): from 14 s (bands at 38 k-points) to 32 s (bands at 15 k-points) on 16 vCPUs, summing to 66 s.", "r²SCAN+SOC single point with band energies (64 atoms, 18 k-points, with a search for the band edges over many further k-points): 49 s on 16 vCPUs (Intel Xeon).", "Together these used 92 vCPU-minutes.", "Of these, the runs added for a study of the band edges with spin–orbit coupling (methods run: r²SCAN, r²SCAN+SOC) used 45 vCPU-minutes.", "A calculation may also rest on runs that weren't added for it."]}}